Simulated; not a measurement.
{"formula": "Cr2TiSe4", "space_group": "Cm", "property": "electric field gradients and quadrupole couplings", "method": {"name": "r²SCAN", "program": "dft", "known_error": "In our tests on 74 crystals, none a known magnet or with a U, 83 quadrupole couplings lay typically 10% from the measured ones, but small ones can be far off, and in four salts with nearly degenerate d orbitals Fe's Mössbauer splittings were mostly 1.6 to 3 times too large."}, "notes": ["The gradients are for atoms at rest. Vzz is the tensor's principal value of largest size. A coupling is the size of eQVzz/h, for the isotope's tabulated quadrupole moment Q (Stone, IAEA, INDC(NDS)-0833, 2021). A site's number counts its element's sites in the structure's order.", "The gradients are those of the magnetic state, whose order, uneven filling of the orbitals or slight distortion can give a site a gradient or an asymmetry that the structure's symmetry forbids. Where it makes a site's atoms differ, the largest is given. An NQR line leaves out the hyperfine field of that order, which would split it.", "The remaining notes are on the crystal's structure and ground state.", "Without a U, r²SCAN can turn an insulating sulfide or selenide with moments into a metal, as r²SCAN did GaV₄S₈ in our tests, though most such metals had no gap in HSE06 either.", "r²SCAN can give a metal moments that are too large, or that the real one lacks, and can choose the wrong order."], "caution": "Some of these results are doubtful; see the notes after them.", "values": {"sites": {"Cr1": {"Vzz_1e21_V_per_m2": 1.11, "asymmetry": 0.33, "isotope": "53Cr", "quadrupole_coupling_size_MHz": 4.04, "highest_NQR_line_MHz": 2.05}, "Cr2": {"Vzz_1e21_V_per_m2": -1.06, "asymmetry": 0.3, "isotope": "53Cr", "quadrupole_coupling_size_MHz": 3.86, "highest_NQR_line_MHz": 1.96}, "Ti": {"Vzz_1e21_V_per_m2": -2.78, "asymmetry": 0.25, "Vzz_axis": "at 62° to its shortest bond (to Se)", "isotope": "49Ti", "quadrupole_coupling_size_MHz": 16.6, "highest_NQR_line_MHz": 3.53}, "Se1": {"Vzz_1e21_V_per_m2": 9.2, "asymmetry": 0.84}, "Se2": {"Vzz_1e21_V_per_m2": -11.0, "asymmetry": 0.68}, "Se3": {"Vzz_1e21_V_per_m2": -6.4, "asymmetry": 0.78}, "Se4": {"Vzz_1e21_V_per_m2": -5.62, "asymmetry": 0.6}}}, "structure": {"cell": {"a": 13.448, "b": 3.663, "c": 6.422, "beta": 115.98}, "sites": [["Cr", "2a", 0, 0, 0], ["Cr", "2a", 0.261, 0, 0.2806], ["Ti", "2a", 0.5205, 0, 0.5729], ["Se", "2a", 0.1422, 0, 0.8299], ["Se", "2a", 0.3806, 0, 0.7324], ["Se", "2a", 0.6259, 0, 0.2989], ["Se", "2a", 0.8962, 0, 0.2564]], "relaxed_in": "r²SCAN", "starting_structure": "a calculated one from the Alexandria database"}, "ground_state": {"method": "r²SCAN", "program": "dft", "energy_above_hull_meV_per_atom": 17, "magnetic_order": "ferromagnetic"}, "notes_on_the_results": {"notes": ["At Cr1, Cr2, Se1, Se2, Se3 and Se4, a coarser mesh of k-points may change the gradient by up to a quarter, or by 0.04 × 10²¹ V/m² where it is small.", "Where the asymmetry is near 1, Vzz's sign and axis say little.", "The remaining notes are on the crystal's structure and ground state.", "The crystal lies 17 meV per atom above another structure of this formula, one from the Materials Project in space group C2/m."]}, "run_times": {"this_property": ["r²SCAN single point with electric field gradients, 2 runs (7 atoms, spin-polarised): 2.4 min (1,470 k-points) and 4.4 min (3,000 k-points) on 16 vCPUs (Intel Xeon)."]}}